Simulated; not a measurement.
{"material": "amorphous Mg₀.₈Ta₀.₂O₁.₃ on 4H-SiC", "family": "amorphous insulators on GaN and silicon carbide", "design": {"channel": "4H-SiC", "host": "Mg", "guest": "Ta", "share": 0.2, "nitrogen": 0}, "what": "one cell of amorphous Mg₀.₈Ta₀.₂O₁.₃", "formula": "Mg40Ta10O65", "method": "Quenched from the melt with the learned potential PET-MAD, which also gave the vibrations, and relaxed with its cell in r²SCAN (our DFT code). The gap with vibrations is from one snapshot, so its difference from the gap at rest is noisy. A gap is at Γ. It passes over one filled level for every 20 anions, and up to as many empty ones that are spread over fewer than ten atoms. The optical permittivity is from r²SCAN in VASP.", "check_against_measurements": {"summary": "Barriers for holes were compared with 18 photoemission values from three groups, mostly of simple oxides on GaN. A change of insulator within one group's values was 0.63 eV off, against 1.03 eV for predicting no change, but among the metal oxides alone it was hardly better than predicting no change. Barriers for electrons failed the same check (1.6 eV off, no better than no change), and oxynitrides, the interface's own dipole and the other properties are unchecked.", "properties": {"barrier for holes": {"bar": "missed, with an error in a change of 0.63 eV, where 0.5 was allowed and predicting no change gives 1.03", "least_change_taken_as_resolved": "0.65 eV"}}, "failed": {"barrier for electrons": "an error in a change of 1.63 eV, against a bar of 0.50 and 1.60 for predicting no change"}}, "known_limit": "Against 12 measured cases on GaN and SiC, ten of this method's conduction edges were within about 0.8 eV, as often high as low. MgO's was about 3 eV too low, and that of an oxide of Al and Ti 1.5 eV too high. So a change in the barrier for electrons between insulators was no better than predicting none.", "caveats": ["By our own rule, a cell is partly crystallised if its cations' strongest Bragg peak is over half a perfect crystal's. Glassy ones have 0.15 to 0.4 of it, and some lie between.", "The hybrid's gaps of these glasses can miss those of real films by about 2 eV either way. Silica's is 9.9 eV against a measured 8.9 (Afanas'ev and Stesmans, 2000), and MgO's barriers on GaN are 2.3 eV for holes and 0.1 for electrons, against a measured 1.2 and 2.8 (Supardan and colleagues, 2019)."], "quench_ps": 14.7, "partly_crystallised": false, "density_g_cm3": 4.7, "optical_permittivity_zz": 3.202, "gap_ev": {"r2scan": 4.124, "hse06": 5.141, "dielectric_dependent_pbe0": 6.468, "dielectric_dependent_pbe0_with_vibrations": 6.261}, "cations": {"Mg": {"anions_around": 4.775, "median_bond_angstrom": 2.032}, "Ta": {"anions_around": 5.8, "median_bond_angstrom": 1.971}}, "largest_force_left_ev_angstrom": 0.055, "structure_from_learned_potential": {"lattice_angstrom": [[11.07, 0.0, 0.0], [0.0, 11.07, 0.0], [0.0, 0.0, 11.07]], "sites_fractional": [["O", 0.6681, 0.2935, 0.8576], ["O", 0.7387, 0.1664, 0.1155], ["O", 0.4446, 0.6562, 0.6827], ["O", 0.1167, 0.6296, 0.9624], ["Mg", 0.9791, 0.9299, 0.1126], ["O", 0.2458, 0.792, 0.1619], ["O", 0.0919, 0.4259, 0.8656], ["Mg", 0.8106, 0.9933, 0.7648], ["Mg", 0.5623, 0.4022, 0.9468], ["Mg", 0.239, 0.0603, 0.218], ["O", 0.6178, 0.5539, 0.8609], ["Mg", 0.3443, 0.0556, 0.6599], ["Mg", 0.6868, 0.8723, 0.9853], ["Ta", 0.4661, 0.6574, 0.8457], ["Mg", 0.985, 0.1227, 0.3288], ["O", 0.6482, 0.8972, 0.3655], ["Mg", 0.8514, 0.286, 0.8757], ["Mg", 0.965, 0.7351, 0.8937], ["Mg", 0.068, 0.0207, 0.8526], ["Mg", 0.0536, 0.714, 0.5797], ["O", 0.2004, 0.7077, 0.4716], ["O", 0.7035, 0.6084, 0.6089], ["O", 0.013, 0.5486, 0.4882], ["O", 0.8037, 0.1705, 0.7142], ["Mg", 0.6108, 0.2046, 0.7063], ["Mg", 0.0066, 0.5039, 0.7035], ["O", 0.4274, 0.4269, 0.1895], ["O", 0.3322, 0.9856, 0.0624], ["O", 0.3735, 0.1794, 0.5313], ["O", 0.9289, 0.2779, 0.2673], ["O", 0.7898, 0.7658, 0.8833], ["Mg", 0.4787, 0.2491, 0.2107], ["O", 0.4674, 0.9342, 0.5973], ["Ta", 0.788, 0.3209, 0.1742], ["Ta", 0.1588, 0.2676, 0.7986], ["O", 0.8353, 0.024, 0.3384], ["Mg", 0.2326, 0.5541, 0.8318], ["Mg", 0.2028, 0.7901, 0.9923], ["O", 0.8309, 0.4893, 0.2766], ["O", 0.1681, 0.3877, 0.1016], ["O", 0.1337, 0.0755, 0.4255], ["O", 0.6344, 0.1449, 0.531], ["O", 0.4617, 0.0995, 0.7918], ["O", 0.7105, 0.673, 0.1463], ["Mg", 0.63, 0.157, 0.9657], ["Ta", 0.8694, 0.6445, 0.2082], ["O", 0.5443, 0.8038, 0.8811], ["Ta", 0.0451, 0.4931, 0.0371], ["O", 0.2938, 0.3403, 0.7389], ["O", 0.9349, 0.1282, 0.5225], ["Ta", 0.078, 0.9943, 0.574], ["Mg", 0.1485, 0.7009, 0.2771], ["Mg", 0.5537, 0.9461, 0.7668], ["Ta", 0.688, 0.0059, 0.2311], ["O", 0.9591, 0.6759, 0.7234], ["Mg", 0.6913, 0.4642, 0.7227], ["O", 0.6538, 0.3228, 0.2812], ["O", 0.1745, 0.1078, 0.723], ["O", 0.4833, 0.7227, 0.4557], ["O", 0.5688, 0.926, 0.123], ["Mg", 0.3787, 0.116, 0.9497], ["Mg", 0.3373, 0.366, 0.0294], ["O", 0.8596, 0.4047, 0.7371], ["Mg", 0.4183, 0.596, 0.3357], ["O", 0.2487, 0.5611, 0.3147], ["O", 0.234, 0.2205, 0.9505], ["O", 0.7288, 0.8975, 0.6345], ["O", 0.3102, 0.7201, 0.8752], ["O", 0.0055, 0.183, 0.8916], ["O", 0.3676, 0.4812, 0.5045], ["O", 0.1763, 0.5598, 0.6609], ["Ta", 0.8943, 0.2724, 0.6122], ["O", 0.9228, 0.3578, 0.0377], ["Mg", 0.2608, 0.3952, 0.2567], ["Mg", 0.7685, 0.0364, 0.5115], ["Mg", 0.3482, 0.7951, 0.5498], ["Mg", 0.5943, 0.4854, 0.212], ["O", 0.0672, 0.0766, 0.1683], ["O", 0.5755, 0.3737, 0.6181], ["Mg", 0.7337, 0.6135, 0.9764], ["Mg", 0.7723, 0.549, 0.4528], ["O", 0.0349, 0.5533, 0.2054], ["Mg", 0.8879, 0.8555, 0.3639], ["O", 0.6933, 0.4345, 0.0725], ["Mg", 0.6215, 0.7226, 0.3115], ["O", 0.3949, 0.4966, 0.9164], ["O", 0.4735, 0.7135, 0.2092], ["O", 0.6824, 0.0152, 0.8779], ["Mg", 0.7887, 0.7322, 0.706], ["Mg", 0.241, 0.2134, 0.426], ["O", 0.8014, 0.9273, 0.1192], ["Mg", 0.0692, 0.2218, 0.061], ["O", 0.5646, 0.1121, 0.2855], ["O", 0.9004, 0.6052, 0.0301], ["Ta", 0.4033, 0.8682, 0.1787], ["O", 0.8172, 0.3662, 0.4932], ["O", 0.9842, 0.7837, 0.2302], ["Ta", 0.1999, 0.5297, 0.4887], ["O", 0.2187, 0.9109, 0.6119], ["Mg", 0.6457, 0.3077, 0.4599], ["O", 0.3047, 0.2185, 0.26], ["O", 0.0546, 0.8815, 0.9582], ["O", 0.5993, 0.5424, 0.3766], ["Mg", 0.4035, 0.339, 0.6047], ["Mg", 0.597, 0.8331, 0.5314], ["Mg", 0.9882, 0.4252, 0.3538], ["O", 0.0551, 0.314, 0.6508], ["O", 0.9956, 0.8659, 0.4994], ["O", 0.9763, 0.9708, 0.7151], ["Mg", 0.4897, 0.0629, 0.4473], ["O", 0.1549, 0.3698, 0.4101], ["O", 0.3695, 0.955, 0.3161], ["O", 0.8037, 0.7039, 0.3641], ["O", 0.4807, 0.2437, 0.0261], ["Mg", 0.5316, 0.5702, 0.5476]]}, "structure_after_r2scan": {"lattice_angstrom": [[11.029, 0.021, 0.193], [0.021, 11.027, 0.449], [0.193, 0.449, 11.124]], "sites_fractional": [["O", 0.6707, 0.3007, 0.8621], ["O", 0.7335, 0.1752, 0.1172], ["O", 0.5461, 0.7675, 0.7335], ["O", 0.1195, 0.6201, 0.9287], ["Mg", 0.9885, 0.9281, 0.1109], ["O", 0.2646, 0.7514, 0.1174], ["O", 0.0844, 0.4164, 0.8612], ["Mg", 0.8033, 0.9801, 0.7817], ["Mg", 0.5628, 0.4036, 0.9592], ["Mg", 0.2523, 0.0492, 0.2099], ["O", 0.625, 0.5628, 0.863], ["Mg", 0.3444, 0.0601, 0.6557], ["Mg", 0.6923, 0.8638, 0.0175], ["Ta", 0.4754, 0.6716, 0.8657], ["Mg", 0.9882, 0.1166, 0.3213], ["O", 0.6683, 0.8802, 0.376], ["Mg", 0.8552, 0.2841, 0.8788], ["Mg", 0.9589, 0.7416, 0.8821], ["Mg", 0.0679, 0.0173, 0.8525], ["Mg", 0.0771, 0.7271, 0.5931], ["O", 0.1892, 0.7069, 0.4443], ["O", 0.7068, 0.6063, 0.6131], ["O", 0.0053, 0.539, 0.4782], ["O", 0.8035, 0.169, 0.7262], ["Mg", 0.6139, 0.212, 0.7102], ["Mg", 0.0017, 0.5106, 0.7178], ["O", 0.4271, 0.4133, 0.1611], ["O", 0.3458, 0.9827, 0.0584], ["O", 0.3665, 0.2004, 0.5314], ["O", 0.93, 0.2737, 0.2569], ["O", 0.7826, 0.7841, 0.8824], ["Mg", 0.4785, 0.24, 0.2018], ["O", 0.4435, 0.956, 0.5553], ["Ta", 0.7826, 0.3273, 0.1758], ["Ta", 0.1585, 0.2621, 0.8014], ["O", 0.8329, 0.0304, 0.3424], ["Mg", 0.2457, 0.5412, 0.8059], ["Mg", 0.2062, 0.7696, 0.9577], ["O", 0.8336, 0.4837, 0.2603], ["O", 0.1653, 0.3846, 0.0958], ["O", 0.131, 0.0725, 0.4284], ["O", 0.6418, 0.1734, 0.5333], ["O", 0.4666, 0.0971, 0.7755], ["O", 0.7256, 0.6971, 0.1393], ["Mg", 0.6335, 0.153, 0.9728], ["Ta", 0.8763, 0.6459, 0.205], ["O", 0.5055, 0.77, 0.9872], ["Ta", 0.0434, 0.492, 0.0261], ["O", 0.2908, 0.3563, 0.7475], ["O", 0.9301, 0.1293, 0.5245], ["Ta", 0.0561, 0.9838, 0.5693], ["Mg", 0.1552, 0.6949, 0.2545], ["Mg", 0.5637, 0.9449, 0.7686], ["Ta", 0.689, 0.0051, 0.2401], ["O", 0.9445, 0.6802, 0.7188], ["Mg", 0.6904, 0.4592, 0.7365], ["O", 0.6465, 0.3208, 0.2822], ["O", 0.1926, 0.101, 0.7438], ["O", 0.4785, 0.7191, 0.4777], ["O", 0.5747, 0.9227, 0.1449], ["Mg", 0.3817, 0.1145, 0.9363], ["Mg", 0.334, 0.3564, 0.0184], ["O", 0.8614, 0.4027, 0.729], ["Mg", 0.4134, 0.603, 0.3687], ["O", 0.2586, 0.5558, 0.3103], ["O", 0.2338, 0.2175, 0.9549], ["O", 0.7134, 0.9188, 0.6429], ["O", 0.3157, 0.7157, 0.8266], ["O", 0.0067, 0.1771, 0.8989], ["O", 0.3552, 0.4947, 0.5203], ["O", 0.1613, 0.5673, 0.6501], ["Ta", 0.8964, 0.2702, 0.6147], ["O", 0.9163, 0.3635, 0.0292], ["Mg", 0.2633, 0.3968, 0.2443], ["Mg", 0.7644, 0.0484, 0.5134], ["Mg", 0.3311, 0.8369, 0.4786], ["Mg", 0.5709, 0.4937, 0.2135], ["O", 0.0762, 0.0667, 0.1698], ["O", 0.5705, 0.3862, 0.6297], ["Mg", 0.734, 0.6155, 0.9839], ["Mg", 0.8263, 0.5587, 0.4936], ["O", 0.043, 0.5558, 0.1915], ["Mg", 0.8707, 0.8501, 0.3648], ["O", 0.6871, 0.45, 0.0768], ["Mg", 0.6279, 0.7123, 0.329], ["O", 0.4006, 0.5006, 0.9065], ["O", 0.4869, 0.6922, 0.2256], ["O", 0.6676, 0.0057, 0.8942], ["Mg", 0.7625, 0.7348, 0.7139], ["Mg", 0.2366, 0.2114, 0.4223], ["O", 0.8097, 0.9399, 0.1273], ["Mg", 0.0707, 0.2184, 0.063], ["O", 0.5578, 0.1022, 0.294], ["O", 0.9054, 0.6119, 0.0229], ["Ta", 0.4075, 0.8383, 0.1546], ["O", 0.8264, 0.3717, 0.49], ["O", 0.9889, 0.7827, 0.2314], ["Ta", 0.1862, 0.5279, 0.4782], ["O", 0.1904, 0.8852, 0.6048], ["Mg", 0.6482, 0.3476, 0.4566], ["O", 0.305, 0.209, 0.2583], ["O", 0.0577, 0.8709, 0.9567], ["O", 0.5858, 0.5237, 0.3863], ["Mg", 0.3989, 0.345, 0.6106], ["Mg", 0.5765, 0.8384, 0.55], ["Mg", 0.9832, 0.4135, 0.346], ["O", 0.0589, 0.298, 0.6523], ["O", 0.9714, 0.8638, 0.5031], ["O", 0.9719, 0.9708, 0.7243], ["Mg", 0.4999, 0.1045, 0.4617], ["O", 0.1518, 0.3683, 0.403], ["O", 0.3371, 0.8981, 0.2955], ["O", 0.8085, 0.6854, 0.3631], ["O", 0.4794, 0.2338, 0.0176], ["Mg", 0.5441, 0.5635, 0.5542]]}, "run_times": ["r²SCAN and HSE06 on the channel's crystal in our DFT code (8 atoms): 8 s on 16 vCPUs (Intel Xeon).", "melt, quench and vibrations of the glass with PET-MAD, 6 runs (115 atoms): 1,229 to 3,295 s each on 4 vCPUs (AMD EPYC, Intel Xeon).", "r²SCAN relaxation of the glass in our DFT code, 6 runs (115 atoms): 214 to 335 s each on 16 vCPUs (AMD EPYC, Intel Xeon).", "levels of the glass in our DFT code, once with HSE06 and twice with dielectric-dependent PBE0, 6 runs (115 atoms): 270 to 458 s each on 16 vCPUs (AMD EPYC, Intel Xeon).", "melt and quench of the insulator on the channel with PET-MAD, 10 runs (295 atoms): 1,020 to 1,898 s each on 16 vCPUs (AMD EPYC, Intel Xeon).", "r²SCAN relaxation of the stack in our DFT code, 10 runs (391 atoms): 221 to 541 s each on 16 vCPUs (Intel Xeon)."]}